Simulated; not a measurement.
{"formula": "RbK2AlP2", "space_group": "Ibam", "property": "spin–orbit splittings at the band edges", "method": {"name": "r²SCAN with spin–orbit coupling", "program": "dft", "known_error": "In our tests on 11 semiconductors with no atom heavier than tellurium, r²SCAN's split-off energies were typically 5% under the measured ones (in Carrier and Wei, arXiv:cond-mat/0403409), while its gaps are usually too narrow, and its spin splittings have had only one test against measurement (Sakano et al., arXiv:1205.3005)."}, "notes": ["The bands, and so the gap, were made self-consistent with spin–orbit coupling, with no atom moved.", "The crystal has an inversion, which with time reversal keeps every level twofold, so no band's spins are split."], "caution": "The crystal's structure or ground state is in some doubt; see the notes after the results.", "structure": {"cell": {"a": 8.025, "b": 13.774, "c": 6.449}, "sites": [["Rb", "4a", 0, 0, 0.25], ["K", "8j", 0.193, 0.3162, 0], ["Al", "4b", 0.5, 0, 0.25], ["P", "8j", 0.1679, 0.5904, 0]], "relaxed_in": "r²SCAN+rVV10", "starting_structure": "a calculated one, made by putting other elements into a structure from the Materials Project or the Crystallography Open Database and relaxing it with the learned potential PET-OMat"}, "values": {"r²SCAN_gap_without_the_coupling_eV": 1.05, "r²SCAN_gap_with_the_coupling_eV": 1.05, "valence_top_at": "Γ", "conduction_bottom_at": "Γ", "valence_spin_splitting_meV": 0, "valence_spin_splitting_coefficient_α_eV_Å": 0, "conduction_spin_splitting_meV": 0, "conduction_spin_splitting_coefficient_α_eV_Å": 0}, "ground_state": {"method": "r²SCAN+rVV10", "program": "dft", "energy_above_hull_meV_per_atom": 23, "magnetic_order": "none"}, "notes_on_the_results": {"notes": ["Without the coupling, neither edge is a threefold level that lies clear of the other bands, so no split-off energy is given.", "The remaining notes are on the crystal's structure and ground state.", "At its size, the gap in r²SCAN+rVV10 is typically 20 to 40% too narrow, by our tests, and can be under half the real one."]}, "run_times": {"this_property": ["r²SCAN single point, 2 runs (12 atoms): 8 s (32 k-points) and 18 s (120 k-points) on 4 vCPUs (Intel Xeon).", "r²SCAN single point with band energies (12 atoms, 32 k-points, bands at 58 k-points): 5 s on 16 vCPUs (Intel Xeon).", "r²SCAN single point with band energies (12 atoms, 32 k-points, bands at 16 k-points): 13 s on 4 vCPUs (Intel Xeon).", "r²SCAN+SOC single point with band energies (12 atoms, 32 k-points, with a search for the band edges over many further k-points): 19 s on 16 vCPUs (Intel Xeon).", "Together these used 9.0 vCPU-minutes."]}}